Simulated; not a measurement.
{"formula": "Sr3V2O8", "space_group": "R-3m", "property": "Seebeck coefficient against doping and temperature", "of": {"carriers": "electrons"}, "method": {"name": "Boltzmann equation at a constant relaxation time, on r²SCAN's bands with spin–orbit coupling", "program": "The DFT code and BoltzTraP2 26.3.1", "known_error": "In our only tests with gaps over 1 eV in r²SCAN, on three oxides and TiCoSb, whose gaps reach 2.2 eV, it fell short of all 14 measured coefficients, typically by a third."}, "notes": ["BoltzTraP2 interpolated the bands from 256 k-points that symmetry leaves distinct, and misses further points near the edges by about 2 meV.", "Each mass is that of one parabolic band with as many electrons and the same conductivity or Seebeck coefficient.", "The values without an axis are for grains of all orientations side by side.", "While one sign of carrier conducts, the coefficient depends on how the relaxation time changes with energy, and not on its length. The second set of values has scattering in proportion to the density of states, which in doped crystals missed measurements by more, nearly always falling short, and sometimes had the wrong sign.", "Doping only moves the Fermi level in the static crystal's bands, which is crude at 10²¹ per cm³. Phonon drag and polarons are left out, and whether the crystal can be so doped or so heated isn't calculated.", "The remaining notes are on the crystal's structure and ground state.", "In our tests on thirteen oxides of pentavalent V, the gap in r²SCAN was from 13% narrower than the measured one to 30% wider, and more often wider."], "caution": "Some of these results are doubtful; see the notes after them.", "values": {"net_doping_per_cm3": [1e+18, 1e+19, 1e+20, 1e+21], "seebeck_coefficient_microvolt_per_K": {"300 K": [-694, -496, -300, -118], "600 K": [-767, -568, -370, -176], "900 K": [-809, -611, -413, -216]}, "seebeck_coefficient_with_scattering_by_density_of_states_microvolt_per_K": {"300 K": [-638, -440, -246, -70], "600 K": [-717, -518, -320, -126], "900 K": [-763, -565, -367, -170]}, "seebeck_coefficient_by_axis_microvolt_per_K": {"a": {"300 K": [-694, -496, -300, -117], "600 K": [-766, -567, -369, -175], "900 K": [-811, -613, -415, -219]}, "c": {"300 K": [-695, -497, -301, -121], "600 K": [-769, -570, -372, -178], "900 K": [-806, -607, -409, -211]}}, "conductivity_over_relaxation_time_1e18_per_ohm_m_s": {"300 K": [0.011, 0.11, 1.1, 9.4], "600 K": [0.0073, 0.073, 0.72, 6.3], "900 K": [0.0048, 0.048, 0.48, 4.3]}, "conductivity_over_relaxation_time_by_axis_1e18_per_ohm_m_s": {"a": {"300 K": [0.01, 0.1, 1.0, 9.1], "600 K": [0.007, 0.07, 0.69, 6.1], "900 K": [0.0047, 0.046, 0.46, 4.2]}, "c": {"300 K": [0.011, 0.11, 1.1, 9.9], "600 K": [0.0079, 0.079, 0.78, 6.9], "900 K": [0.0052, 0.052, 0.51, 4.7]}}, "fermi_level_above_the_conduction_band_bottom_eV": {"300 K": [-0.15, -0.09, -0.02, 0.06], "600 K": [-0.36, -0.24, -0.12, 0.02], "900 K": [-0.59, -0.42, -0.24, -0.05]}, "conductivity_mass_in_electron_masses": {"300 K": [2.6, 2.6, 2.7, 3.0], "600 K": [3.9, 3.9, 3.9, 4.4], "900 K": [5.8, 5.8, 5.9, 6.5]}, "seebeck_mass_in_electron_masses": {"300 K": [4.7, 4.7, 4.7, 4.4], "600 K": [4.2, 4.1, 4.1, 3.9], "900 K": [3.8, 3.8, 3.8, 3.7]}, "highest_power_factor_over_relaxation_time_1e10_W_per_m_K2_s": {"300 K": 14, "600 K": 20, "900 K": 20}, "doping_at_that_power_factor_per_cm3": {"300 K": 5e+20, "600 K": 9e+20, "900 K": 1e+21}, "seebeck_coefficient_at_that_power_factor_microvolt_per_K": {"300 K": -164, "600 K": -188, "900 K": -216}, "gap_of_these_bands_eV": 4.09}, "structure": {"cell": {"a": 5.609, "c": 20.119}, "sites": [["Sr", "3a", 0, 0, 0], ["Sr", "6c", 0, 0, 0.202], ["V", "6c", 0, 0, 0.4061], ["O", "6c", 0, 0, 0.3219], ["O", "18h", 0.1659, 0.8341, 0.5652]], "relaxed_in": "r²SCAN", "starting_structure": "a calculated one from the Open Quantum Materials Database"}, "ground_state": {"method": "r²SCAN", "program": "dft", "energy_above_hull_meV_per_atom": 0, "magnetic_order": "none"}, "notes_on_the_results": {"notes": ["The bands have a gap of 4.09 eV, against a gap of 4.10 eV without spin–orbit coupling.", "Within 0.3 eV of their bottom, the conduction bands have minima at the zone-boundary point k = (0.5, 0, 0.5) (2 valleys), at the zone-boundary point k = (0.5, 0, 0.5) (one valley), at the zone-boundary point k = (0, 0, 1.5) (one valley, 0.22 eV higher), at a point near k = (0.33, 0.33, 0.5) (2 valleys, 0.28 eV higher) and further off at other points. Here k is in the reciprocal axes of the conventional cell. Valleys with a barrier of under 15 meV between them count as one.", "The highest power factor is sought among the dopings of 10¹⁷ to 10²¹ per cm³ that give the coefficient the carriers' own sign, and leave the Fermi level within 0.5 eV of the gap. At 900 K it is still rising at one of those limits.", "The remaining notes are on the crystal's structure and ground state.", "The crystal's relaxation began in space group C2 with 13 atoms in the primitive cell, and ended within 0.03 Å of the higher symmetry of space group R-3m."]}, "run_times": {"this_property": ["r²SCAN+SOC single point with band energies, 2 runs (13 atoms, 48 k-points): 23 s (bands at 69 k-points) and 70 s (bands at 227 k-points) on 16 vCPUs (AMD EPYC).", "BoltzTraP2, band interpolation and Boltzmann transport (13 atoms, 12 bands, 256 irreducible k-points): 5 s on 4 vCPUs (AMD EPYC).", "BoltzTraP2, band interpolation and search for valleys (13 atoms, 12 bands, 256 irreducible k-points): 3 s on 4 vCPUs (AMD EPYC).", "Together these used 25 vCPU-minutes."]}}